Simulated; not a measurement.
{"formula": "CaMnAl11", "space_group": "C2/m", "property": "orbital make-up of the electronic states", "method": {"name": "r²SCAN, with Löwdin's projections of the states", "program": "our DFT code", "known_error": "In our tests on 61 crystals, our DFT code and VASP agreed within 0.05 eV on a centre and 1 point on a share nine times in ten, but another choice of orbitals often changes a share by 10 to 60% of itself, and typically moves a centre by 0.1 eV, or by 0.3 for an early metal's d and 0.7 for a metal's p."}, "notes": ["Our DFT code projects the states on free atoms' orbitals, made orthogonal by Löwdin's method, and our own script averages over energy, so counts and shares are approximate.", "A shell's centre is the mean energy of the middle 80% of its filled states, over all its element's atoms, and its marks are the means around their 10% and 90% points. Its count includes its share of the bonds, so a formally empty shell has one too.", "Energies are from the Fermi level, and states are counted down to −12 eV, or −17 for Al 3p. A shell may have gaps between its marks, so its centre is a mean and needn't be a level. Weight in a distant band can pull a mark far out, and the centre too.", "Densities of states are of both spins, and are converged to about 5%, except beside narrow peaks and in dips. Those at the Fermi level are averaged over about 0.1 eV, so beside a steep edge they take in its tail.", "The rest of the states lies in shells that aren't named, such as most elements' outer s, or in no orbital, as between the atoms. Most metals' empty p shells aren't projected on, so their neighbours' counts and shares take in part of that weight.", "The empty d shell of Ca is projected on for the shares, and not for the counts.", "The d shell of Ca is wide enough to take in part of the neighbours' states, so its weight at the Fermi level can be too high.", "The remaining notes are on the crystal's structure and ground state.", "r²SCAN can give a metal moments that are too large, or that the real one lacks, and can choose the wrong order."], "structure": {"cell": {"a": 5.215, "b": 12.85, "c": 7.034, "beta": 110.7}, "sites": [["Ca", "2a", 0, 0, 0], ["Mn", "2d", 0, 0.5, 0.5], ["Al", "2c", 0, 0, 0.5], ["Al", "4e", 0.25, 0.25, 0], ["Al", "8j", 0.1052, 0.3911, 0.2261], ["Al", "8j", 0.189, 0.1736, 0.36]], "relaxed_in": "r²SCAN", "starting_structure": "a calculated one from the Alexandria database"}, "values": {"filled_shells": {"Mn 3d": {"electrons_per_atom": 6.0, "centre_eV": -2.45, "lower_mark_eV": -4.2, "upper_mark_eV": -0.7}, "Al 3p": {"electrons_per_atom": 2.2, "centre_eV": -4.17, "lower_mark_eV": -8.5, "upper_mark_eV": -0.9}}, "states_at_the_fermi_level_per_eV_per_atom": 0.4, "mean_states_per_eV_per_atom_in_ranges_from_the_fermi_level": {"−1.5 to 0 eV": 0.39, "−0.3 to 0 eV": 0.4, "0 to 0.3 eV": 0.4, "0 to 1.5 eV": 0.46}, "shares_at_the_fermi_level_percent": {"Al 3p": 49, "Mn 3d": 18, "Ca 3d": 6, "the rest": 28}, "states_at_the_fermi_level_per_eV_per_atom_of_its_element": {"Ca 3d": 0.29, "Mn 3d": 0.91, "Al 3p": 0.23}}, "ground_state": {"method": "r²SCAN", "program": "our DFT code", "energy_above_hull_meV_per_atom": 21, "magnetic_order": "antiferromagnetic"}, "notes_on_the_results": {"notes": ["Within 1.5 eV of the Fermi level the density of states, per eV and atom and averaged over about 0.1 eV, is highest (0.51) at the upper end of that range. Within 1.5 eV of the Fermi level it is lowest (0.36) at −0.45 eV."]}, "run_times": {"this_property": ["Our DFT code, r²SCAN single point with density of states, 2 runs (26 atoms, 126 k-points, 700-point k-mesh for the density of states, spin-polarised): 75 to 93 s each on 16 vCPUs (AMD EPYC).", "Of these, the runs added for the analysis of the shells (methods run: r²SCAN) used 25 vCPU-minutes.", "Of these, the runs added for the analysis of the Fermi level (methods run: r²SCAN) used 20 vCPU-minutes.", "A calculation may also rest on runs that weren't added for it."]}}